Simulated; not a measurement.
{"formula": "LiAmF4", "space_group": "I4_1/a", "property": "band gap", "method": {"name": "HSE06, without phonons or spin–orbit coupling", "program": "our DFT code", "known_error": "We have no test on such magnets, and in our tests on four magnetic dioxides of actinides HSE06 missed the measured gap by 0.3 eV on average."}, "notes": ["With americium this gap may depend on the code: in our one test, of its diiodide, VASP's was 0.4 eV narrower than our DFT code's.", "Spin–orbit coupling, which is left out, splits a partly filled f shell, and may change this gap markedly.", "Coordinates of k are in the reciprocal axes of the conventional cell.", "The remaining notes are on the crystal's structure and ground state.", "Nearly all the compounds of Am from which the hull is built are copies of like elements' compounds, so a missing competing phase is likelier than usual.", "A partly filled 5f shell has several states in r²SCAN, and a calculation can end in one that is up to 0.1 eV per atom above the lowest, with another gap and another ranking of the magnetic orders. In our tests against measurement, r²SCAN bound trivalent americium too weakly, by about 0.8 eV for each Am atom, and tetravalent by 0.4. So it can make americium divalent where it really isn't.", "The ground state's moments on americium are the spins alone, without the orbital moments that spin–orbit coupling brings. In trivalent americium, the usual kind, the orbital moment cancels the spin, so americium may really have no moment.", "r²SCAN puts the filled 5f levels of americium too high and the empty ones too low, so the real gap may be much wider than r²SCAN's, as it was by 1.5 to 2 eV in our tests of three dioxides.", "r²SCAN can choose the wrong magnetic order, or give one to a crystal that really has none."], "values": {"band_gap_eV": 3.9, "gap_type": "direct", "valence_top_at": "zone-boundary point k = (0.5, 0.5, 0)", "conduction_bottom_at": "zone-boundary point k = (0.5, 0.5, 0)", "least_direct_gap_eV": 3.9, "band_gap_with_spin_orbit_eV": null}, "structure": {"origin_choice": 2, "cell": {"a": 5.267, "c": 11.291}, "sites": [["Li", "4a", 0, 0.25, 0.125], ["Am", "4b", 0, 0.25, 0.625], ["F", "16f", 0.1622, 0.0191, 0.7916]], "relaxed_in": "r²SCAN", "starting_structure": "a guess, made by putting other elements into another crystal's structure, with its cell estimated from like compounds, by learned potentials and a fit to DFT's volumes"}, "ground_state": {"method": "r²SCAN", "program": "our DFT code", "energy_above_hull_meV_per_atom": 19, "band_gap_eV": 0.99, "band_gap_with_spin_orbit_eV": 0.59, "magnetic_order": "antiferromagnetic"}, "notes_on_the_results": {"notes": ["HSE06 with spin–orbit coupling isn't set up here for magnets. The change that the coupling makes in r²SCAN would leave a gap of 3.50 eV, but what it does to this partly filled shell there needn't hold in HSE06.", "The remaining notes are on the crystal's structure and ground state.", "The crystal's relaxation began in space group C2/c with 12 atoms in the primitive cell, and ended within 0.03 Å of the higher symmetry of space group I4_1/a."]}, "run_times": {"this_property": ["Our DFT code, HSE06 single point with band energies, 2 runs (12 atoms, 45 k-points, bands at 7 k-points, spin-polarised): 1.7 to 4.1 min each on 16 vCPUs.", "Our DFT code, PBEsol+U single point, 2 runs (12 atoms, 16 k-points, spin-polarised): 13 s each on 4 vCPUs (Intel Xeon).", "Our DFT code, PBEsol+U search for the lowest filling of the orbitals (12 atoms, 16 k-points, spin-polarised, light settings): 36 s on 4 vCPUs (Intel Xeon).", "Together these used 97 vCPU-minutes."]}}